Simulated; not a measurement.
{"formula": "ZrAl", "space_group": "P4/mmm", "property": "relaxed structure and formation energy", "method": {"name": "r²SCAN", "program": "dft", "known_error": "On alloys and other crystals with few anions or none in our tests, it missed measured formation enthalpies by 0.05 eV per atom and volumes by 1.5% on average. Its competing phases and elements may have used any of our builds. Put on one zero, their energies agreed within 0.13 meV per atom in nine of ten, but about one magnetic run in fifty ended in another state."}, "notes": ["The hull is built from a list of measured and predicted phases of these elements, in the same method. Most of those were relaxed by a learned potential and then loosely by DFT, which in a few left the potential's cell as it was.", "In our tests the cohesive energies of 22 transition metals missed by 0.4 eV per atom on average, and a compound carries its elements' errors in proportion.", "The states at the Fermi level are averaged over about 0.1 eV.", "The formation energy is relative to ω-Zr (lower in r²SCAN than its usual form) and fcc Al."], "structure": {"cell": {"a": 3.037, "c": 4.17}, "sites": [["Zr", "1a", 0, 0, 0], ["Al", "1d", 0.5, 0.5, 0.5]], "relaxed_in": "r²SCAN", "before_relaxation": {"source": "a calculated one from the Alexandria database", "space_group": "Cmmm", "cell": {"a": 6.326, "b": 8.215, "c": 2.985}, "sites": [["Zr", "4i", 0, 0.2287, 0], ["Al", "4h", 0.2841, 0, 0.5]]}}, "values": {"formation_energy_eV_per_atom": -0.479, "energy_above_hull_meV_per_atom": 63, "cohesive_energy_eV_per_atom": 5.12, "band_gap_eV": 0.0, "states_at_fermi_level_per_eV_per_atom": 0.68, "unenhanced_sommerfeld_coefficient_mJ_per_K2_per_mol_of_atoms": 1.59, "density_g_per_cm3": 5.1, "volume_Å3_per_atom": 19.23, "magnetic_order": "none", "dimensions_of_bonding": 3, "is_polar": false, "nearest_neighbours_Å": {"Zr–Al": 2.99}, "neighbours": {"Zr": "8 Al at 2.99 Å and 4 Zr at 3.04 Å [cuboctahedron]", "Al": "8 Zr at 2.99 Å and 4 Al at 3.04 Å [cuboctahedron]"}, "lowest_mixture_of_other_formulas": [{"formula": "Zr6Al7", "space_group": "R-3m", "share_of_atoms": 0.65, "formation_energy_eV_per_atom": -0.558, "structure_is_by_analogy": true}, {"formula": "Zr4Al3", "space_group": "P6/mmm", "share_of_atoms": 0.35, "formation_energy_eV_per_atom": -0.512, "structure_is_from": "the Materials Project"}], "energy_above_that_mixture_meV_per_atom": 63}, "measured": ["Measured on ZrAl (Cmcm): band gap 0 eV (metallic, no gap).", "Measured on ZrAl (Cmcm): density 5.022 g/cm³ (X-ray density).", "Measured on ZrAl (Cmcm): density 5.02 g/cm³ (X-ray density, Guinier X-ray diffraction).", "Measured on AlZr (Cmcm): formation enthalpy -85 kJ/mol."], "notes_on_the_results": {"notes": ["DFT reaches this structure both by itself and after a learned potential has taken the relaxation's first steps. No distortion of lower symmetry was looked for, except any that an order of spins or orbitals brings, so the crystal may be unstable against one.", "The crystal's relaxation began in space group Cmmm with 4 atoms in the primitive cell, and ended within 0.03 Å of the higher symmetry of space group P4/mmm.", "Another structure of this formula, one from the Materials Project in space group Cmcm, lies 41 meV per atom below the crystal. That structure has a formation energy of −0.519 eV per atom and 19.6 Å³ per atom, and is listed with 4 atoms in its primitive cell. On its own mesh of k-points, that structure's gap is zero in r²SCAN. The Materials Project or the COD lists a sample in that space group.", "The relaxed crystal is itself among the listed phases, one built by analogy with a form of ZrIn.", "No lower state came from starting with parallel or opposed spins."]}, "run_times": {"relaxation_and_ground_state": ["The learned potential PET-MAD, first guess at the structure, which DFT may not use (4 atoms): 8 s on 4 vCPUs (Intel Xeon).", "r²SCAN single point, 32 runs: from 7 s (4 atoms, 432 k-points, light settings) to 22 s (8 atoms, 216 k-points, spin-polarised, light settings) on 4 vCPUs (Intel Xeon), summing to 6.8 min.", "r²SCAN relaxation, 6 runs: from 10 s (4 atoms, 216 k-points, 4 steps) to 28 s (2 atoms, 5,324 k-points, 4 steps) on 4 vCPUs (Intel Xeon), summing to 1.9 min.", "r²SCAN relaxation, 2 runs (4 atoms, 2,662 k-points): 11 s (5 steps) and 40 s (12 steps) on 16 vCPUs (Intel Xeon).", "r²SCAN single point with band energies (2 atoms, 1,134 k-points, bands at 450 k-points): 10 s on 4 vCPUs (Intel Xeon).", "Together these used 49 vCPU-minutes."]}}